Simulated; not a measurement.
{"formula": "YSc4Zr", "space_group": "Amm2", "property": "electric field gradients and quadrupole couplings", "method": {"name": "r²SCAN", "program": "dft", "known_error": "In our tests on 74 crystals, none a known magnet or with a U, 83 quadrupole couplings lay typically 10% from the measured ones, but small ones can be far off, and in four salts with nearly degenerate d orbitals Fe's Mössbauer splittings were mostly 1.6 to 3 times too large."}, "notes": ["The gradients are for atoms at rest. Vzz is the tensor's principal value of largest size. A coupling is the size of eQVzz/h, for the isotope's tabulated quadrupole moment Q (Stone, IAEA, INDC(NDS)-0833, 2021). A site's number counts its element's sites in the structure's order.", "The gradients are those of the magnetic state, whose order, uneven filling of the orbitals or slight distortion can give a site a gradient or an asymmetry that the structure's symmetry forbids. Where it makes a site's atoms differ, the largest is given. An NQR line leaves out the hyperfine field of that order, which would split it.", "The remaining notes are on the crystal's structure and ground state.", "r²SCAN can give a metal moments that are too large, or that the real one lacks, and can choose the wrong order."], "caution": "Some of these results are doubtful; see the notes after them.", "structure": {"cell": {"a": 5.285, "b": 3.342, "c": 17.525}, "sites": [["Y", "2a", 0, 0, 0], ["Sc", "2a", 0, 0, 0.3293], ["Sc", "2a", 0, 0, 0.6727], ["Sc", "2b", 0.5, 0, 0.1161], ["Sc", "2b", 0.5, 0, 0.4371], ["Zr", "2b", 0.5, 0, 0.7783]], "relaxed_in": "r²SCAN", "starting_structure": "a calculated one from the Alexandria database"}, "values": {"sites": {"Y": {"Vzz_1e21_V_per_m2": -2.93, "asymmetry": 0.12}, "Sc1": {"Vzz_1e21_V_per_m2": 1.11, "asymmetry": 0.53, "Vzz_axis": "along c", "isotope": "45Sc", "quadrupole_coupling_size_MHz": 5.89, "highest_NQR_line_MHz": 1.23}, "Sc2": {"Vzz_1e21_V_per_m2": 0.79, "asymmetry": 0.12, "Vzz_axis": "along b (towards a neighbouring Sc)", "isotope": "45Sc", "quadrupole_coupling_size_MHz": 4.23, "highest_NQR_line_MHz": 0.905}, "Sc3": {"Vzz_1e21_V_per_m2": 2.58, "asymmetry": 0.02, "Vzz_axis": "along a", "isotope": "45Sc", "quadrupole_coupling_size_MHz": 13.7, "highest_NQR_line_MHz": 2.94}, "Sc4": {"Vzz_1e21_V_per_m2": 2.45, "asymmetry": 0.97, "Vzz_axis": "along a", "isotope": "45Sc", "quadrupole_coupling_size_MHz": 13.1, "highest_NQR_line_MHz": 2.52}, "Zr": {"Vzz_1e21_V_per_m2": -4.43, "asymmetry": 0.77, "isotope": "91Zr", "quadrupole_coupling_size_MHz": 18.8, "highest_NQR_line_MHz": 5.18}}}, "ground_state": {"method": "r²SCAN", "program": "dft", "energy_above_hull_meV_per_atom": 46, "magnetic_order": "antiferromagnetic"}, "notes_on_the_results": {"notes": ["At Y and Zr, a coarser mesh of k-points may change the gradient by up to a quarter, or by 0.04 × 10²¹ V/m² where it is small.", "Where the asymmetry is near 1, Vzz's sign and axis say little."]}, "run_times": {"this_property": ["r²SCAN single point with electric field gradients, 2 runs (12 atoms, spin-polarised): 61 s (320 k-points) and 1.7 min (640 k-points) on 16 vCPUs (AMD EPYC)."]}}